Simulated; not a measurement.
{"formula": "Tb2Al3Si2", "space_group": "C2/m", "property": "Bader charges", "method": {"name": "r²SCAN, with Bader's analysis of the density", "program": "our DFT code", "known_error": "In our tests on ten compounds of lanthanides with 4f in the core, our DFT code's charge on the lanthanide was 0.03 to 0.08 e higher than VASP's, and no other element's differed by more."}, "notes": ["Sites are numbered by element in the order of the structure's list, and are given only where an element's atoms differ by 0.05 e or more.", "A Bader charge is not an oxidation state: in a salt it's usually smaller, and in an alloy it also counts how the atoms share the space.", "Our own script averages the atoms' charges, and gives any maximum of the density on a bond between two like atoms of a non-metal or metalloid to those atoms.", "Electrons between the atoms, as in an electride, count as an atom's unless the density has a maximum there.", "The remaining notes are on the crystal's structure and ground state.", "Tb is calculated as trivalent, with its 4f electrons held in the core, so their moment and levels are left out. Its PAW file is pslibrary's, regenerated with an added f projector that was set by agreement with VASP."], "values": {"mean_charges_e": {"Tb": 1.33, "Al": 0.31, "Si": -1.79}, "charges_of_unlike_sites_e": {"Al1": 0.21, "Al2": 0.36}, "mean_basin_volumes_Å3": {"Tb": 17.4, "Al": 16.3, "Si": 24.9}}, "structure": {"cell": {"a": 10.18, "b": 4.047, "c": 6.609, "beta": 101.15}, "sites": [["Tb", "4i", 0.3799, 0, 0.6779], ["Al", "2a", 0, 0, 0], ["Al", "4i", 0.3066, 0, 0.132], ["Si", "4i", 0.092, 0, 0.6412]], "relaxed_in": "r²SCAN", "starting_structure": "a measured one from the Crystallography Open Database"}, "ground_state": {"method": "r²SCAN", "program": "our DFT code", "energy_above_hull_meV_per_atom": 4, "magnetic_order_without_4f_moments": "none"}, "run_times": {"this_property": ["Our DFT code, r²SCAN single point with Bader charges (7 atoms, 750 k-points): 9 s on 16 vCPUs (AMD EPYC)."]}}